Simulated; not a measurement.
{"formula": "C7H8O", "space_group": "P2_1", "property": "orbital make-up of the electronic states", "method": {"name": "r²SCAN+rVV10, with Löwdin's projections of the states", "program": "our DFT code", "known_error": "In our tests on 61 crystals, our DFT code and VASP agreed within 0.05 eV on a centre and 1 point on a share nine times in ten, but another choice of orbitals often changes a share by 10 to 60% of itself, and typically moves a centre by 0.1 eV, or by 0.3 for an early metal's d and 0.7 for a metal's p."}, "notes": ["Our DFT code projects the states on free atoms' orbitals, made orthogonal by Löwdin's method, and our own script averages over energy, so counts and shares are approximate.", "A shell's centre is the mean energy of the middle 80% of its filled states, over all its element's atoms, and its marks are the means around their 10% and 90% points. Its count includes its share of the bonds, so a formally empty shell has one too.", "Energies are from the valence-band top, and states are counted down to −12 eV. A shell may have gaps between its marks, so its centre is a mean and needn't be a level. Weight in a distant band can pull a mark far out, and the centre too.", "The shares of the highest filled and the lowest empty state are means over any states that are degenerate with them. Those within 0.3 eV can differ, since a flatter band nearby can outweigh that state.", "The rest of the states lies in shells that aren't named, such as most elements' outer s, or in no orbital, as between the atoms.", "The remaining notes are on the crystal's structure and ground state.", "In a crystal of molecules, the gap in r²SCAN+rVV10 was typically 35 to 45% narrower than by G₀W₀ in our tests."], "caution": "Some of these results are doubtful; see the notes after them.", "structure": {"cell": {"a": 5.534, "b": 4.714, "c": 10.824, "beta": 90.62}, "sites": [["C", "2a", 0.0553, 0, 0.1773], ["C", "2a", 0.0827, 0.7923, 0.6547], ["C", "2a", 0.0789, 0.0947, 0.2983], ["C", "2a", 0.1334, 0.6005, 0.8966], ["C", "2a", 0.2704, 0.8963, 0.7285], ["C", "2a", 0.2952, 0.7974, 0.8496], ["C", "2a", 0.4446, 0.1156, 0.6818], ["H", "2a", 0.0618, 0.8667, 0.5604], ["H", "2a", 0.1816, 0.8466, 0.1408], ["H", "2a", 0.1532, 0.5223, 0.9904], ["H", "2a", 0.2234, 0.016, 0.3571], ["H", "2a", 0.3997, 0.3221, 0.7217], ["H", "2a", 0.3721, 0.5601, 0.2869], ["H", "2a", 0.4434, 0.8747, 0.9072], ["H", "2a", 0.5088, 0.4718, 0.4868], ["O", "2a", 0.438, 0.1508, 0.5516]], "relaxed_in": "r²SCAN+rVV10", "starting_structure": "a measured one from the Crystallography Open Database"}, "values": {"filled_shells": {"C 2p": {"electrons_per_atom": 2.9, "centre_eV": -4.34, "lower_mark_eV": -9.0, "upper_mark_eV": -0.6}, "H 1s": {"electrons_per_atom": 0.7, "centre_eV": -5.51, "lower_mark_eV": -10.2, "upper_mark_eV": -2.3}, "O 2p": {"electrons_per_atom": 4.8, "centre_eV": -3.85, "lower_mark_eV": -8.6, "upper_mark_eV": -1.0}}, "shares_within_0.3_eV_of_the_valence_band_top_percent": {"C 2p": 88, "H 1s": 6, "O 2p": 5, "the rest": 1}, "shares_within_0.3_eV_of_the_conduction_band_bottom_percent": {"C 2p": 89, "H 1s": 2, "the rest": 9}, "shares_of_the_highest_filled_state_percent": {"C 2p": 90, "H 1s": 6, "O 2p": 4, "the rest": 1}, "shares_of_the_lowest_empty_state_percent": {"C 2p": 90, "H 1s": 1, "the rest": 9}}, "ground_state": {"method": "r²SCAN+rVV10", "program": "our DFT code", "energy_above_hull_meV_per_atom": 156, "magnetic_order": "none"}, "notes_on_the_results": {"notes": ["What a shell has below the lowest energy that is counted, as in the 2s bands of N, O and F, is left out, so its count can be short. That limit may run through a band here, so the marks and centres of H 1s may depend on it.", "The remaining notes are on the crystal's structure and ground state.", "The crystal's relaxation moved far from the starting structure.", "Its volume ends 8% smaller than in the measured structure from which it began. The calculation leaves out thermal and zero-point expansion."]}, "run_times": {"this_property": ["Our DFT code, r²SCAN+rVV10 single point with density of states (32 atoms, 90 k-points, 600-point k-mesh for the density of states): 56 s on 16 vCPUs (AMD EPYC)."]}}